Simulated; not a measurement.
{"formula": "RbAg2SbS4", "space_group": "P3_221", "property": "the band gap in LAK, TASK, mTASK or HLE17, semilocal stand-ins for a hybrid", "method": {"name": "a meta-GGA made for gaps, starting from the crystal as relaxed in r²SCAN+rVV10", "program": "VASP 6.6.1", "settings": {"functional": "mTASK"}, "run_in": "mTASK", "in_general": "Each meta-GGA is self-consistent on the ground state's structure and magnetic order, without spin–orbit coupling. Against measured gaps, our mean signed errors for s–p semiconductors and for insulators over 4.5 eV were: TASK +0.1 and −0.5 eV, mTASK +0.4 and +0.5, LAK −0.2 and −2.4, HLE17 −0.3 and −1.7, and r²SCAN −0.6 and −2.5. All were low for oxides with empty d shells, and TASK averaged −0.7 in oxides and fluorides. VASP gives the levels, and our own scripts find the band edges. Any check in GPAW calls Libxc through a wrapper of our own for LAK and HLE17, and makes some of its PAW files afresh."}, "structure": {"cell": {"a": 6.617, "c": 16.616}, "sites": [["Rb", "3a", 0.4462, 0, "2/3"], ["Ag", "6c", 0.0952, 0.3912, 0.5719], ["Sb", "3b", 0.2795, 0, "1/6"], ["S", "6c", 0.0189, 0.4969, 0.948], ["S", "6c", 0.0948, 0.7605, 0.5071]], "relaxed_in": "r²SCAN+rVV10", "starting_structure": "a measured one from the Crystallography Open Database"}, "values": {"band_gap_in_mTASK_in_eV": 1.7, "excess_of_the_least_direct_gap_over_the_band_gap_in_mTASK_in_eV": 0.13}, "notes_on_the_results": {"notes": ["Band gap in mTASK, by VASP, on the structure that r²SCAN+rVV10 gave: 1.70 eV, indirect, from A to Γ. At their nearest, the two edges' k-points lie 0.19 Å⁻¹ apart. The least direct gap is 1.83 eV, at a point near k = (0, 0, 0.2). Here k is in the reciprocal axes of the conventional cell.", "Band gap in r²SCAN+rVV10 itself, by our DFT code in the ground state: 1.03 eV, indirect, from A to Γ."]}, "run_times": {"this_calculation": ["VASP, mTASK ground state and band-edge search (24 atoms, 36 k-points): 25 min on 16 vCPUs (AMD EPYC)."]}}